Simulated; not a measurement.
{"formula": "NbNiB2", "space_group": "Pnma", "property": "Bader charges", "method": {"name": "r²SCAN, with Bader's analysis of the density", "program": "our DFT code", "known_error": "In our tests on over 100 crystals, our DFT code's and VASP's mean charges of an element differed by 0.01 e in the median, and by about 0.3 e at most, in perchlorates, where our DFT code's match a calculation with all the electrons."}, "notes": ["A Bader charge is not an oxidation state: in a salt it's usually smaller, and in an alloy it also counts how the atoms share the space.", "Our own script averages the atoms' charges, and gives any maximum of the density on a bond between two like atoms of a non-metal or metalloid to those atoms.", "Electrons between the atoms, as in an electride, count as an atom's unless the density has a maximum there."], "structure": {"cell": {"a": 5.997, "b": 3.125, "c": 8.159}, "sites": [["Nb", "4c", 0.1321, 0.25, 0.1326], ["Ni", "4c", 0.4997, 0.25, 0.885], ["B", "4c", 0.1724, 0.25, 0.8314], ["B", "4c", 0.2391, 0.25, 0.4233]], "relaxed_in": "r²SCAN", "starting_structure": "a calculated one from the Materials Project"}, "values": {"mean_charges_e": {"Nb": 1.52, "Ni": -0.17, "B": -0.68}, "mean_basin_volumes_Å3": {"Nb": 11.5, "Ni": 10.2, "B": 8.2}}, "ground_state": {"method": "r²SCAN", "program": "our DFT code", "energy_above_hull_meV_per_atom": 0, "magnetic_order": "none"}, "run_times": {"this_property": ["Our DFT code, r²SCAN single point with Bader charges (16 atoms, 600 k-points): 21 s on 16 vCPUs (AMD EPYC)."]}}